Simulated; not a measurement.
{"formula": "Ta2WS6", "space_group": "C2/m", "property": "Bader charges", "method": {"name": "r²SCAN+rVV10, with Bader's analysis of the density", "program": "our DFT code", "known_error": "In our tests on over 100 crystals, our DFT code's and VASP's mean charges of an element differed by 0.01 e in the median, and by about 0.3 e at most, in perchlorates, where our DFT code's match a calculation with all the electrons."}, "notes": ["Sites are numbered by element in the order of the structure's list, and are given only where an element's atoms differ by 0.05 e or more.", "A Bader charge is not an oxidation state: in a salt it's usually smaller, and in an alloy it also counts how the atoms share the space.", "Our own script averages the atoms' charges, and gives any maximum of the density on a bond between two like atoms of a non-metal or metalloid to those atoms.", "Electrons between the atoms, as in an electride, count as an atom's unless the density has a maximum there.", "The values leave out spin–orbit coupling."], "structure": {"cell": {"a": 15.61, "b": 3.361, "c": 7.114, "beta": 109.8}, "sites": [["Ta", "4i", 0.3499, 0, 0.7013], ["W", "2a", 0, 0, 0], ["S", "4i", 0.1676, 0, 0.0716], ["S", "4i", 0.1724, 0, 0.5669], ["S", "4i", 0.4919, 0, 0.2453]], "relaxed_in": "r²SCAN+rVV10", "starting_structure": "a calculated one from the Alexandria database"}, "values": {"mean_charges_e": {"Ta": 2.02, "W": 1.3, "S": -0.89}, "charges_of_unlike_sites_e": {"S1": -0.88, "S2": -0.95, "S3": -0.85}, "mean_basin_volumes_Å3": {"Ta": 11.7, "W": 13.6, "S": 23.1}}, "ground_state": {"method": "r²SCAN+rVV10", "program": "our DFT code", "energy_above_hull_meV_per_atom": 84, "magnetic_order": "none"}, "run_times": {"this_property": ["Our DFT code, r²SCAN+rVV10 single point with Bader charges (9 atoms, 525 k-points): 16 s on 16 vCPUs (Intel Xeon)."]}}